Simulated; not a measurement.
{"formula": "ZnO", "space_group": "F-43m", "property": "point defect", "of": {"defect": "S on O's site"}, "method": {"name": "HSE06 supercell at one k-point, with the atoms held where r²SCAN left them after a search in PBEsol, and corrected for its size", "program": "VASP 6.6.1, with our DFT code for the band gap and the permittivities, and pydefect 0.10.1 for the correction", "known_error": "This sort of defect wasn't checked systematically, but donors' levels deeper than 0.1 eV were 0.3 eV from measured ones on average, and anion vacancies' 0.5 eV."}, "notes": ["An electron that might trap itself beside it wasn't sought. Only the nearest neighbours are listed, so longer bonds may be left out.", "The remaining notes are on the crystal's structure and ground state.", "A real form can lie above another if it is made at high pressure or temperature. DFT can also misrank two forms, as r²SCAN puts rutile above anatase, and hcp Co above bcc.", "The gap of an oxide of Zn, Cd, In or tetravalent Sn in r²SCAN is often half the real one."], "caution": "Some of these results are doubtful; see the notes after them.", "structure": {"cell": {"a": 4.553}, "sites": [["Zn", "4a", 0, 0, 0], ["O", "4c", 0.25, 0.25, 0.25]], "relaxed_in": "r²SCAN", "starting_structure": "a calculated one from the Materials Project"}, "values": {"host_band_gap_eV": 2.4, "stable_charges": [0], "further_charges_may_be_stable": true, "transition_levels": []}, "ground_state": {"method": "r²SCAN", "program": "our DFT code", "energy_above_hull_meV_per_atom": 9, "magnetic_order": "none"}, "notes_on_the_results": {"notes": ["Charges from +2 to −2 were calculated, in a supercell of 54 atoms whose images lie 9.7 Å apart. There, at one mean-value k-point, away from Γ, VASP relaxed 13 defect structures with PBEsol, and then, with r²SCAN, the best at each charge that the defect held. A relaxation stops, often at its first step in the second functional, once it is predicted to gain under 4 meV more in the first or 8 meV in the second, and that gain is counted. One that runs out of steps may have up to 50 meV left. The size correction (after Kumagai and Oba) uses a static permittivity of 9.3.", "VASP then ran HSE06 on three of the defect's structures and on the perfect cell, with the atoms held. Those are the states that were stable in r²SCAN or might become so, and the hybrid hasn't tested any other charge. The valence-band top is the perfect cell's highest level, moved by r²SCAN's step from its k-point to the true top, and the gap of 2.4 eV is HSE06's by our DFT code.", "A charge of +1 isn't counted, since its last carriers may belong to the host, and stay near the defect only in so small a cell. But it may be a real state of the defect.", "As the Fermi level rises through the gap, the defect's charge seems to go from +1 to 0. (+1/0) isn't settled, and came out 0.17 eV above the valence-band top and 2.23 eV below the conduction-band bottom. No negative state was found to be stable in the gap.", "Counting from the valence-band top, the study from r²SCAN's energies, in the same gap, has no level in the gap.", "At a charge of 0, it has 4 Zn at 2.20 Å, where O had 4 Zn at 1.97 Å. At a charge of +1, with one unpaired electron and 44% of the atoms' spin on one S and two O, it has 4 Zn at 2.21 Å, where O had 4 Zn at 1.97 Å.", "At a charge of +2, HSE06 leaves a force of 0.7 eV/Å, net of any in the perfect cell, on an atom of a localised state that misses being stable by 0.15 eV, so that state might gain up to some tenths of an eV by relaxing.", "HSE06 often makes so wide a gap too narrow, by a few tenths of an eV or, in the widest, by over 2 eV, so levels may lie further from one edge or both than is given, and one just inside the true gap may be missed.", "The remaining notes are on the crystal's structure and ground state.", "The crystal lies 9 meV per atom above another structure of this formula, a measured one (COD 2300450) in space group P6_3mc."]}, "run_times": {"this_property": ["Our DFT code, r²SCAN single point (2 atoms, 7×7×7 k-mesh): 4 s on 4 vCPUs (AMD EPYC).", "Our DFT code, HSE06 single point (2 atoms, 9×9×9 k-mesh): 6 s on 16 vCPUs (AMD EPYC).", "Our DFT code, r²SCAN single point with band energies (2 atoms, 9×9×9 k-mesh, bands at 4 k-points): 6 s on 4 vCPUs (Intel Xeon).", "Our DFT code, r²SCAN DFPT Γ-point phonons, permittivity and Born charges with their ground state (2 atoms, 10×10×10 k-mesh, further k-points of its own for the field's response): 13 s on 4 vCPUs (AMD EPYC).", "pydefect, finite-size charge corrections, 17 runs: 1 to 3 s each on 4 vCPUs (AMD EPYC), summing to 36 s.", "Its runs, timed or not, include those on the perfect crystal, and the semilocal search for the defect's structures."]}}